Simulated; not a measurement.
{"step": "C2H4* → 2 CH2*", "face": "Ni(111)", "about": "Part of a network of reactions for the thermal atomic layer deposition of Ni on itself. The slab was cut from the crystal at rev-vdW-DF2's lattice (a = 3.497 Å), and is 6.1 Å thick, with its lowest 50% of atoms held. It's a magnet in rev-vdW-DF2, with up to 0.7 μB on an atom, and the learned potentials that proposed its structures take no spin. In rev-vdW-DF2's tests of this slab with Cl, CO and an adatom, a finer k-mesh than the energies' moved an energy of adsorption by up to 0.01 eV (0.8%), a wider cell (where the site was the same) by 0.007 eV (0.4%), and more held layers by 0.01 eV (0.6%), where the percentages are of those energies' mean size. r²SCAN+rVV10 makes the clean slab a stronger magnet than rev-vdW-DF2 does (0.81 μB an atom against 0.65), and can stand apart on it: counted from CH₄ and H₂, it puts a C atom 0.48 eV higher, against at most 0.13 on the pure metals without spin.", "method": "Plane-wave PAW DFT in our DFT code. rev-vdW-DF2 made the structures and vibrations, from starts that learned potentials proposed, and r²SCAN+rVV10, optB88-vdW and RPBE are single points on those structures. optB88-vdW is close kin to rev-vdW-DF2, so their agreement shows little, and RPBE has no dispersion, so it binds large fragments too weakly. A star marks what is adsorbed. Each fragment is alone in its cell on a clean face, where a film that grows is crowded and rough. Energies are electronic, with no zero-point energy unless they say so. The slab is Ni64, with its lowest 32 atoms held, in a cell of 0.85 nm² by 22.5 Å, with a dipole correction. Its k-mesh is 2×2 shifted for structures and 3×3 shifted for energies, which are extrapolated from a Gaussian smearing of 0.2 eV. Each energy had a search for lower electronic states. rev-vdW-DF2's also tested for a magnet, and the other methods have spin only where it found one. Wavenumbers are with the slab held still, so by the reduced mass the stretch of a bond to one of its atoms is too low, by up to about half where that atom is much the lighter. Reactants and products are each at their lowest found, and apart, from runs that aren't among those timed here. Free molecules and solids were relaxed in rev-vdW-DF2 too, in cells and meshes of their own, and each method has one cutoff for them and the slab. Atoms count as bonded within 1.22 times the sum of their covalent radii plus 0.1 Å, and hollows of different stacking aren't told apart.", "search": "The learned potential PET-MAD began 18 scans and 40 guesses with the bonds half made, and refined the lowest, which it also tried at 24 other places. Another learned potential climbed from 32 copies of the lowest tops. DFT tried 2 of the lowest paths, and a lower one may exist. Moves between sites and conformers are taken to be faster than the step. One calculator jumped between all these structures, which is the likely cause of any warning on its trajectory's energy.", "known_errors": ["Against 15 barriers of small molecules on Ru, Rh, Ir and NiAl, derived from measurements (three are those of functionals that match molecular beams, one of them RPBE), the mean absolute error was 0.41 eV (46% of the mean size) in rev-vdW-DF2, 0.50 (55%) in r²SCAN+rVV10, 0.35 (39%) in optB88-vdW and 0.16 (18%) in RPBE. On average rev-vdW-DF2 put the 7 from the gas 0.56 eV (77%) too low, the 5 splittings on the surface 0.29 eV (31%) too low and the 3 recombinations 0.28 eV (22%) too high. In rev-vdW-DF2, 29 differences between them of over 0.2 eV (0.87 on average) were 58% off, and 86% had the right sign. So rev-vdW-DF2 missed our pass mark (0.2 eV and 25%, with differences under 50% off and 85% right in sign). RPBE met it. Trends between faces are barely tested. No measured case had a halogen, a precursor or a large ligand, or was on Mo or a silicide.", "A random 162 steps were searched again on PET-MAD alone, about three times as hard and from another seed. In rev-vdW-DF2 its top was over 0.1 eV lower (about 14% of a typical barrier) in 24, and that much higher in 11. Only 10 of the lower ones were converged saddles that lead to the products, and those were at most 0.5 eV lower.", "As a test of the program alone, VASP made r²SCAN+rVV10 single points on the same structures for 1099 steps of smaller fragments without spin. Its barriers differed from our DFT code's by a mean 0.004 eV (0.6% of their mean size), and by at most 0.03."], "outcome": "The top is a saddle that was converged on DFT's forces, with a negative curvature along its mode. DFT relaxations from its two sides gave the structures before and after it. Those could stop at 0.05 eV/Å, so either may be a shelf and no true minimum.", "top_above_the_reactants_eV": {"rev-vdW-DF2": 0.94, "r²SCAN+rVV10": 0.95, "optB88-vdW": 1.02, "RPBE": 1.09, "range": "0.15 eV, 15% of their mean size (0.08 eV without RPBE)"}, "top_above_the_free_molecule_eV": {"rev-vdW-DF2": -0.16, "r²SCAN+rVV10": -0.34, "optB88-vdW": 0.01, "RPBE": 0.85, "range": "1.19 eV, 350% of their mean size (0.35 eV without RPBE)", "signs": "differ, but only by RPBE's"}, "reaction_energy_eV": {"rev-vdW-DF2": 0.41, "r²SCAN+rVV10": 0.5, "optB88-vdW": 0.5, "RPBE": 0.57, "range": "0.16 eV, 32% of their mean size (0.09 eV without RPBE)", "signs": "agree"}, "rates": {"about": "By transition-state theory, at kT/h over the highest in free energy of the top and the two sides, with no tunnelling, diffusion or count of equivalent paths. Where two fragments meet, a constant is per site, and is to be multiplied by both coverages. The adsorbate's atoms vibrate harmonically on a rigid slab, with imaginary modes and those under 50 cm⁻¹ raised to that, which understates the entropy of what is loosely bound.", "°C": [200, 300, 400], "forward": {"rev-vdW-DF2_zero_point_change_to_the_top_eV": -0.12, "rev-vdW-DF2_prefactor_over_the_top_at_300_°C_per_s": "3.4e+12", "log10_rate_constant_per_s": {"rev-vdW-DF2": [3.8, 5.4, 6.5], "r²SCAN+rVV10": [3.6, 5.2, 6.4], "optB88-vdW": [2.9, 4.6, 5.9], "RPBE": [2.1, 4.0, 5.3], "range": [1.7, 1.4, 1.2], "range_without_RPBE": [0.9, 0.8, 0.6]}}, "backward": {"rev-vdW-DF2_zero_point_change_to_the_top_eV": 0.06, "rev-vdW-DF2_prefactor_over_the_top_at_300_°C_per_s": "6.1e+12", "log10_rate_constant_per_s": {"rev-vdW-DF2": [6.6, 7.7, 8.5], "r²SCAN+rVV10": [7.4, 8.3, 9.0], "optB88-vdW": [6.6, 7.7, 8.5], "RPBE": [6.7, 7.7, 8.5], "range": [0.8, 0.6, 0.5], "range_without_RPBE": [0.8, 0.6, 0.5]}}, "from_the_gas": {"about": "Of an ideal gas that is trapped at every collision, and then either leaves or takes this step, on 15 sites a nm².", "collisions_per_site_and_s_at_10_Pa": [15000.0, 14000.0, 13000.0], "log10_chance_per_collision": {"rev-vdW-DF2": [-1.3, -1.6, -1.9], "r²SCAN+rVV10": [-0.1, -0.3, -0.7], "optB88-vdW": [-3.0, -3.1, -3.1], "RPBE": [-12.0, -10.5, -9.4], "range": [11.9, 10.2, 8.7], "range_without_RPBE": [2.9, 2.8, 2.4]}}}, "in_rev-vdW-DF2": {"apart": {"C2H4*": "C to 1 Ni; C to 3 Ni", "CH2*": "C to 3 Ni; H to 1 Ni"}, "along_the_path": {"before": {"eV_against_the_top_on_the_structures_mesh": -0.85, "parting_C1–C4_Å": 1.45, "bonded": "C to 2 Ni (×2)"}, "top": {"eV_against_the_top_on_the_structures_mesh": 0.0, "parting_C1–C4_Å": 2.03, "bonded": "C to 3 Ni (×2)"}, "after": {"eV_against_the_top_on_the_structures_mesh": -0.37, "parting_C1–C4_Å": 2.75, "bonded": "C to 3 Ni (×2); H to 1 Ni (×2)"}}, "at_the_top": {"bonds_to_the_slab_Å": {"C1–Ni(s)": [1.91, 2.08, 2.09], "C4–Ni(s)": [1.91, 2.08, 2.09]}, "own_bonds_Å": {"C1–H2": 1.1, "C1–H3": 1.13, "C4–H5": 1.1, "C4–H6": 1.13}, "bader_charge_e": -0.59, "bader_charges_e": {"C1": -0.4, "H2": 0.07, "H3": 0.03, "C4": -0.4, "H5": 0.07, "H6": 0.03}, "work_function_eV": {"clean": 5.33, "with_it": 4.7}, "d_band_centre_of_the_bonded_atoms_when_clean_eV": -1.46, "moment_of_the_cell_μB": {"clean": 41.45, "with_it": 40.29}, "largest_move_of_a_slab_atom_Å": 0.1, "wavenumbers_cm-1": "429i 221 222 251 477 480 522 525 669 790 868 870 1325 1335 2648 2662 2967 2970", "structure_Å": "C1 0.00 0.00 1.45; H2 0.41 -0.62 2.27; H3 -0.94 0.48 1.86; C4 1.02 1.76 1.45; H5 1.75 1.71 2.27; H6 0.13 2.33 1.86; Ni(s) -0.13 -1.59 0.10; Ni(s) -1.42 0.52 0.03; Ni(s) 1.14 0.52 0.01; Ni(s) -0.15 2.73 0.03; Ni(s) 2.32 2.66 0.10"}}, "notes": ["No barrier was sought between the gas and its adsorbed state."], "run_times": ["a search for a fragment's poses with the learned potential PET-MAD (70 atoms): 140 s on 16 vCPUs (Intel Xeon).", "a search for a step's saddles with the learned potential PET-MAD (70 atoms): 990 s on 16 vCPUs (Intel Xeon).", "rev-vdW-DF2 search for a saddle and its ends in our DFT code, with the learned potential PET-MAD choosing the steps (70 atoms): 526 s on 16 vCPUs (AMD EPYC).", "rev-vdW-DF2 relaxation of a slab in our DFT code (64 atoms): 78 s on 16 vCPUs (AMD EPYC).", "rev-vdW-DF2 single point on a slab in our DFT code, with a search for lower electronic states, 3 runs (64 to 70 atoms): 145 to 317 s each on 16 vCPUs (AMD EPYC, Intel Xeon).", "r²SCAN+rVV10 single point on a slab in our DFT code, with a search for lower electronic states, 2 runs (64 to 70 atoms): 550 to 616 s each on 16 vCPUs (Intel Xeon).", "optB88-vdW single point on a slab in our DFT code, with a search for lower electronic states, 2 runs (64 to 70 atoms): 158 to 232 s each on 16 vCPUs (AMD EPYC, Intel Xeon).", "RPBE single point on a slab in our DFT code, with a search for lower electronic states, 2 runs (64 to 70 atoms): 316 to 374 s each on 16 vCPUs (Intel Xeon).", "searches for saddles and their ends with a learned potential, and not DFT (70 atoms): 14 s on one shared H100.", "rev-vdW-DF2 force constants of an adsorbate by finite differences in our DFT code (70 atoms): 581 s on 16 vCPUs (AMD EPYC)."]}